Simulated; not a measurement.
{"formula": "SrAg2O2", "space_group": "I4_1/amd", "property": "relaxed structure and formation energy", "method": {"name": "r²SCAN", "program": "dft", "known_error": "On oxides and halides in our tests, it missed measured formation enthalpies by 0.07 eV per atom and volumes by 1% on average. Its competing phases and elements may have used any of our builds. Put on one zero, their energies agreed within 0.13 meV per atom in nine of ten, but about one magnetic run in fifty ended in another state."}, "notes": ["The hull is built from a list of measured and predicted phases of these elements, in the same method. Most of those were relaxed by a learned potential and then loosely by DFT, which in a few left the potential's cell as it was.", "In our tests the cohesive energies of 22 transition metals missed by 0.4 eV per atom on average, and a compound carries its elements' errors in proportion.", "The formation energy is relative to fcc Ag, fcc Sr (ferromagnetic in r²SCAN, unlike the real metal; the moments lower that metal by about 8 meV per Sr atom) and O₂ molecules.", "Our list of phases has no other structure of this formula, so none was compared.", "r²SCAN puts Cu's and Ag's filled d levels too high, so such a compound's gap is typically 0.8 to 1.5 eV too narrow, and can close."], "caution": "Some of these results are doubtful; see the notes after them.", "structure": {"origin_choice": 2, "cell": {"a": 5.613, "c": 10.589}, "sites": [["Ag", "8c", 0, 0, 0], ["Sr", "4b", 0, 0.25, 0.375], ["O", "8e", 0, 0.25, 0.1464]], "relaxed_in": "r²SCAN", "before_relaxation": {"source": "a calculated one, made by putting other elements into a structure from the Materials Project or the Crystallography Open Database and relaxing it with the learned potential PET-OMat", "space_group": "C2/c", "cell": {"a": 8.295, "b": 8.416, "c": 6.547, "beta": 127.86}, "sites": [["Ag", "4a", 0, 0, 0], ["Ag", "4c", 0.25, 0.25, 0], ["Sr", "4e", 0, 0.393, 0.25], ["O", "8f", 0.2131, 0.4012, 0.7209]]}}, "values": {"formation_energy_eV_per_atom": -1.281, "energy_above_hull_meV_per_atom": 49, "cohesive_energy_eV_per_atom": 3.92, "band_gap_eV": 1.79, "gap_is_direct": true, "least_direct_gap_eV": 1.79, "density_g_per_cm3": 6.68, "volume_Å3_per_atom": 16.68, "magnetic_order": "none", "dimensions_of_bonding": 3, "is_polar": false, "nearest_neighbours_Å": {"Ag–O": 2.09, "Sr–O": 2.42}, "neighbours": {"Ag": "2 O at 2.09 Å (180° apart) and 2 Ag at 2.81 Å", "Sr": "6 O (2 at 2.42 and 4 at 2.82 Å, the nearest two 180° apart) [SrO₆ octahedron, uneven bonds, angles 85 to 95°]", "O": "2 Ag at 2.09 Å (84° apart) and 3 Sr (1 at 2.42 and 2 at 2.82 Å)"}, "shortest_distances_of_other_pairs_Å": {"Ag–Sr": 3.41, "Sr–Sr": 3.86}, "lowest_mixture_of_other_formulas": [{"formula": "SrAgO2", "space_group": "P4/mmm", "share_of_atoms": 0.8, "formation_energy_eV_per_atom": -1.663, "structure_is_from": "the Materials Project"}, {"formula": "Ag", "share_of_atoms": 0.2}], "energy_above_that_mixture_meV_per_atom": 49}, "notes_on_the_results": {"notes": ["A learned potential took the relaxation's first steps, and DFT finished it. Its relaxation looked for no distortion of lower symmetry, except any that an order of spins or orbitals brings. A separate calculation of its harmonic phonons, in the same method, gave an imaginary mode. That may mean that the crystal would distort at 0 K. These values are for the structure as given.", "The crystal's relaxation began in space group C2/c with 10 atoms in the primitive cell, and ended within 0.03 Å of the higher symmetry of space group I4_1/amd.", "Through its 6 O, Sr shares edges with 4 Sr, and corners with 4 Sr (Sr–O–Sr 171°). That count leaves out Ag.", "The relaxed crystal is itself among the listed phases, one built by analogy.", "No moments survive from a start with parallel spins.", "The band gap is direct, at Γ."]}, "run_times": {"relaxation_and_ground_state": ["r²SCAN single point (10 atoms, 60 k-points, spin-polarised): 16 s on 4 vCPUs (AMD EPYC).", "r²SCAN relaxation, 2 runs (10 atoms, 60 k-points): 8 s (2 steps) and 18 s (7 steps) on 4 vCPUs (AMD EPYC).", "r²SCAN relaxation (10 atoms, 245 k-points, 2 steps): 12 s on 16 vCPUs (AMD EPYC).", "r²SCAN single point with band energies, 2 runs (10 atoms, 60 k-points): 14 s (bands at 5 k-points) and 26 s (bands at 115 k-points) on 4 vCPUs (AMD EPYC).", "Together these used 8.7 vCPU-minutes."]}}